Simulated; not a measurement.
{"formula": "W3Mo", "space_group": "P4/mmm", "property": "Bader charges", "method": {"name": "r²SCAN, with Bader's analysis of the density", "program": "our DFT code", "known_error": "In our tests on over 100 crystals, our DFT code's and VASP's mean charges of an element differed by 0.01 e in the median, and by about 0.3 e at most, in perchlorates, where our DFT code's match a calculation with all the electrons."}, "notes": ["Sites are numbered by element in the order of the structure's list, and are given only where an element's atoms differ by 0.05 e or more.", "A Bader charge is not an oxidation state: in a salt it's usually smaller, and in an alloy it also counts how the atoms share the space.", "Our own script averages the atoms' charges, and gives any maximum of the density on a bond between two like atoms of a non-metal or metalloid to those atoms.", "Electrons between the atoms, as in an electride, count as an atom's unless the density has a maximum there.", "The values leave out spin–orbit coupling."], "values": {"mean_charges_e": {"W": -0.04, "Mo": 0.13}, "charges_of_unlike_sites_e": {"W1": -0.08, "W2": -0.03}, "mean_basin_volumes_Å3": {"W": 16.2, "Mo": 14.8}}, "structure": {"cell": {"a": 4.475, "c": 3.164}, "sites": [["W", "1a", 0, 0, 0], ["W", "2e", 0, 0.5, 0.5], ["Mo", "1c", 0.5, 0.5, 0]], "relaxed_in": "r²SCAN", "starting_structure": "a calculated one from the Alexandria database"}, "ground_state": {"method": "r²SCAN", "program": "our DFT code", "energy_above_hull_meV_per_atom": 3, "magnetic_order": "none"}, "run_times": {"this_property": ["Our DFT code, r²SCAN single point with Bader charges (4 atoms, 3,328 k-points): 25 s on 4 vCPUs (AMD EPYC)."]}}